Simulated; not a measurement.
{"formula": "BaCoF4", "space_group": "Cmc2_1", "property": "a calculation that gave no result", "of": "the electronic and static permittivities, Born charges and optical vibrations at Γ", "method": {"name": "the dielectric response, starting from the crystal as relaxed in PBE+D3", "program": "our DFT code", "in_general": "Perturbation theory gives the electronic permittivity and, except in most magnets, the Born charges. Where it can't take the ground state's functional, another stands in. Harmonic vibrations give the ions' part. Against measurements, r²SCAN's electronic permittivity was typically 5% off (HSE06's 2%), at worst 31% high or 66% low, and the top frequency 3%. Across 120 crystals, r²SCAN's static permittivity was typically 4% off below 20, and 21% above. Our DFT code gives the electrons' response and force constants. A repeat uses VASP. Our own scripts take slopes where runs give only forces or Berry phases, impose symmetry and sum rules, find the modes, and apply Gonze and Lee's formulas."}, "notes": ["Its times may leave out other runs that it had begun."], "structure": {"cell": {"a": 4.216, "b": 14.695, "c": 5.871}, "sites": [["Ba", "4a", 0, 0.1467, 0], ["Co", "4a", 0, 0.4124, 0.0439], ["F", "4a", 0, 0.0786, 0.5528], ["F", "4a", 0, 0.2994, 0.2408], ["F", "4a", 0, 0.3348, 0.7652], ["F", "4a", 0, 0.4709, 0.3653]], "relaxed_in": "PBE+D3", "starting_structure": "a measured one from the Crystallography Open Database"}, "notes_on_the_results": {"notes": ["The electrons settled in another state."]}, "run_times": {"this_calculation": ["Our DFT code, PBE+D3 DFPT Γ-point phonons, permittivity and Born charges with their ground state (24 atoms, 120 k-points, 144-point k-mesh for the field's response in a reduced basis, spin-polarised): 41 min on 32 vCPUs (AMD EPYC)."]}}